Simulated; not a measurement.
{"formula": "BaCoOsO6", "space_group": "P312", "property": "phonon spectrum", "method": {"name": "harmonic phonons by finite displacements in r²SCAN+U", "program": "The DFT code for the forces and phonopy 4.13 for the dynamical matrices, with our own scripts for the force constants, their interpolation and the sums", "known_error": "In our tests of r²SCAN on magnetic insulators, mostly with a U, the highest optical frequency at Γ, without any longitudinal shift, was typically 1% from the measured one and at worst 35% (17 crystals), and the entropy, which lacks the spins' part, up to 22% too low (4). Those tests had phonopy's usual interpolation, and not this one, which hasn't been tested against measurement. It's least sure for the softest sound waves, which it can make too stiff or too soft, and so for the displacements, above all in layers, chains or molecules."}, "notes": ["The force constants are from frozen waves at 6 distinct wavevectors, on a superlattice that is at least 10 Å across. One further wave was calculated apart, and the interpolation doesn't use it.", "Its magnetic state has less symmetry than its space group, as has any distortion that comes with it, which can split modes, and where it makes two kinds of one named point, the softer is listed.", "The LO–TO splitting is from Born charges and ε∞ found by perturbation theory with PBEsol+U, on the crystal as relaxed in PBEsol+U, with a U of 3.32 eV on Co and 2.5 eV on Os, so the longitudinal modes and the highest frequency are less sure than the rest.", "The sums over the modes are given whether or not the crystal survives to each temperature, and leave out anharmonicity, thermal expansion and the spins' part.", "An instability between the calculated wavevectors could be missed, as could a weak one to a uniform strain.", "The Debye temperature is that of a Debye spectrum with the same mean frequency, and can lie far from the usual one, which rests on the sound waves.", "The values leave out spin–orbit coupling.", "The remaining notes are on the crystal's structure and ground state.", "With spin–orbit coupling a gap in r²SCAN+U is usually too narrow, so it needn't be nearer the real one than the gap without.", "The magnetic orders were compared without spin–orbit coupling, which is strong on Os, and can change which is lowest.", "r²SCAN+U can choose the wrong magnetic order, or give one to a crystal that really has none."], "caution": "The crystal's structure or ground state is in some doubt; see the notes after the results.", "structure": {"cell": {"a": 5.085, "c": 5.664}, "sites": [["Ba", "1a", 0, 0, 0], ["Co", "1d", "1/3", "2/3", 0.5], ["Os", "1f", "2/3", "1/3", 0.5], ["O", "6l", -0.0006, 0.3942, 0.6864]], "relaxed_in": "r²SCAN+U (U = 2.3 eV on Co)", "starting_structure": "a calculated one from the Alexandria database"}, "values": {"has_imaginary_modes": false, "highest_frequency_cm-1": 778, "optical_frequencies_at_gamma_cm-1": [86, 86, 101, 211, 224, 224, 252, 296, 312, 315, 353, 353, 482, 482, 531, 535, 552, 568, 568, 606, 636, 660, 661, 778], "frequencies_at_zone_boundary_cm-1": {"L": [25, 68, 76, 97, 112, 143, 176, 213, 231, 267, 273, 279, 302, 363, 386, 506, 508, 526, 533, 545, 578, 599, 613, 625, 677, 710, 764], "M": [44, 58, 87, 96, 102, 142, 174, 222, 229, 271, 273, 285, 301, 360, 379, 508, 510, 522, 536, 537, 582, 596, 616, 619, 659, 733, 765], "A": [52, 52, 72, 73, 84, 142, 214, 215, 217, 269, 287, 315, 319, 357, 358, 490, 490, 531, 535, 564, 575, 575, 605, 649, 649, 704, 774]}, "dispersion_cm-1": {"(ζ, 0, 0)": {"ζ = 0": [0, 0, 0, 86, 97, 101, 211, 224, 224, 252, 296, 314, 319, 353, 353, 482, 502, 534, 547, 552, 568, 570, 606, 636, 661, 717, 778], "ζ = 1/4*": [25, 57, 81, 83, 103, 123, 182, 222, 227, 259, 282, 309, 313, 353, 366, 494, 513, 522, 539, 545, 577, 583, 609, 629, 660, 723, 773], "ζ = 1/2": [44, 58, 87, 97, 102, 142, 174, 222, 230, 272, 275, 284, 302, 358, 378, 508, 512, 522, 532, 536, 585, 596, 612, 620, 659, 733, 764]}, "(ζ, ζ, 0)": {"ζ = 0": [0, 0, 0, 86, 97, 101, 211, 224, 224, 252, 296, 313, 320, 353, 353, 482, 501, 532, 549, 552, 568, 570, 606, 636, 661, 717, 778], "ζ = 1/3*": [66, 67, 96, 102, 118, 128, 181, 200, 237, 242, 272, 305, 321, 362, 364, 506, 506, 522, 532, 561, 572, 594, 606, 621, 677, 725, 761], "ζ = 1/2": [44, 58, 87, 97, 102, 142, 174, 222, 230, 272, 275, 284, 302, 358, 378, 508, 512, 522, 532, 536, 585, 596, 612, 620, 659, 733, 764]}, "(0, 0, ζ)": {"ζ = 0": [0, 0, 0, 86, 86, 137, 212, 224, 224, 272, 296, 312, 315, 353, 353, 482, 482, 531, 535, 562, 568, 568, 606, 660, 661, 688, 778], "ζ = 1/4*": [32, 33, 58, 81, 82, 140, 214, 218, 221, 270, 292, 314, 317, 354, 356, 485, 486, 531, 535, 563, 571, 572, 606, 655, 656, 696, 776], "ζ = 1/2": [52, 52, 72, 73, 84, 142, 214, 215, 217, 269, 287, 315, 319, 357, 358, 490, 490, 531, 535, 564, 575, 575, 605, 649, 649, 704, 774]}}, "density_of_states": {"bin_width_cm-1": 40, "percent_of_modes": [1, 9, 9, 3, 3, 8, 7, 8, 3, 5, 0, 0, 9, 10, 7, 7, 4, 3, 1, 4]}, "mean_frequency_cm-1": 378, "mean_frequency_by_element_cm-1": {"Ba": 88, "Co": 335, "Os": 202, "O": 462}, "debye_temperature_of_the_mean_frequency_K": 725, "widest_gap_cm-1": 96, "branch_groups": [{"branches": 13, "range_cm-1": [0, 322], "kinetic_energy_percent": {"O": 46, "Ba": 23, "Os": 19, "Co": 12}}, {"branches": 2, "range_cm-1": [352, 386], "kinetic_energy_percent": {"O": 61, "Co": 30}}, {"branches": 11, "range_cm-1": [482, 733], "kinetic_energy_percent": {"O": 90}}, {"branches": 1, "range_cm-1": [761, 778], "kinetic_energy_percent": {"O": 100}}], "zero_point_energy_meV_per_atom": 70.2, "vibrational_free_energy_meV_per_atom": {"50 K": 70, "100 K": 68, "200 K": 58, "298 K": 40, "600 K": -47, "1000 K": -218}, "vibrational_entropy_J_per_K_mol_atoms": {"50 K": 2.2, "100 K": 6.1, "200 K": 13.6, "298 K": 20.1, "600 K": 34.8, "1000 K": 46.8}, "isochoric_heat_capacity_J_per_K_mol_atoms": {"50 K": 3.7, "100 K": 7.7, "200 K": 14.3, "298 K": 18.4, "600 K": 22.9, "1000 K": 24.2}, "isochoric_specific_heat_at_298_K_J_per_g_K": 0.343, "mean_on_site_force_constant_N_per_m": {"Ba": 76, "Co": 473, "Os": 776, "O": 236}, "rms_displacement_along_one_axis_at_298_K_Å": {"Ba": 0.1, "Co": 0.075, "Os": 0.072, "O": 0.098}, "rms_displacement_along_one_axis_at_0_K_Å": {"Ba": 0.04, "Co": 0.036, "Os": 0.028, "O": 0.057}, "rms_displacement_by_axis_at_298_K_Å": {"Ba": {"c": 0.082, "perpendicular to c": 0.108}, "Co": {"c": 0.086, "perpendicular to c": 0.068}, "Os": {"c": 0.083, "perpendicular to c": 0.066}, "O": {"c": 0.105, "perpendicular to c": 0.094}}}, "ground_state": {"method": "r²SCAN+U", "program": "dft", "energy_above_hull_meV_per_atom": 27, "magnetic_order": "antiferromagnetic"}, "notes_on_the_results": {"notes": ["For the interpolation, each force constant, apart from the dipoles' part, which is summed by Ewald's method, is shared among its pair's periodic images, with weights that fall as the seventh power of their distance, and the shares are then adjusted to meet Born and Huang's conditions of rotational invariance and zero stress. That leaves the modes at the superlattice's own wavevectors as they were calculated.", "Calculated apart, the lowest mode is 16 cm⁻¹ at q = (1/8, 0, 0), where the interpolation gives 17. Wavevectors q are in the reciprocal axes of the conventional cell.", "The optical frequencies at Γ are without the shift of the longitudinal modes, which takes none above the highest.", "The zone's boundary is listed only where a wave doubles the cell. The softest mode there has 37% of its kinetic energy on Ba, 29% on Os and 24% on O, and moves the atoms mostly perpendicular to c. O moves furthest.", "The forces are those of its calculated antiferromagnetic order at 0 K.", "The dispersion's lines are in the reciprocal axes of the conventional cell, and run from Γ up to the wave that doubles the primitive cell. A point with * is interpolated, which is least sure for the lowest branches, and can make a real mode imaginary, or an imaginary one real. At ζ = 0 the longitudinal modes have their shift for that direction. The moments make some equivalent directions unlike. Each line is only one of those, and its indices don't say which.", "The remaining notes are on the crystal's structure and ground state.", "The crystal has moments on Os, which has no U, and in our tests on such compounds the gap in r²SCAN+U was typically a third of HSE06's."]}, "run_times": {"this_property": ["r²SCAN+U single point, 129 runs (spin-polarised): from 53 s (18 atoms, 240 k-points) to 7.9 min (36 atoms, 120 k-points) on 16 vCPUs, summing to 6.5 h.", "r²SCAN+U single point, 15 runs (144 atoms, 28 k-points, spin-polarised): 3.5 to 11 min each on 32 vCPUs, summing to 1.7 h.", "PBEsol+U single point, 4 runs (18 atoms, spin-polarised): from 14 s (24 k-points, light settings) to 22 s (36 k-points) on 4 vCPUs (Intel Xeon), summing to 70 s.", "PBEsol+U single point, 2 runs (18 atoms, spin-polarised): 22 s (192 k-points) and 25 s (144 k-points) on 16 vCPUs (Intel Xeon).", "PBEsol+U search for the lowest filling of the orbitals, 2 runs (18 atoms, 12 k-points, spin-polarised, light settings): 12 to 23 s each on 4 vCPUs (Intel Xeon).", "PBEsol+U relaxation (18 atoms, 80 k-points, spin-polarised, 5 steps): 29 s on 16 vCPUs (Intel Xeon).", "PBEsol+U single point with band energies, 3 runs (18 atoms, 144 k-points, spin-polarised): from 35 s (bands at 33 k-points) to 51 s (bands at 15 k-points) on 16 vCPUs (Intel Xeon), summing to 2.0 min.", "PBEsol+U DFPT permittivity and Born charges with their ground state (18 atoms, 96 k-points, further k-points of its own for the field's response, spin-polarised): 75 s on 16 vCPUs (Intel Xeon).", "phonopy, phonon spectrum and thermal properties from given force constants (9 atoms): 3 s on 4 vCPUs (AMD EPYC).", "phonopy, phonon spectrum and thermal properties from given force constants (9 atoms): 33 s on 1 vCPU (Intel Xeon).", "phonopy, phonon density of states from given force constants (9 atoms): 14 s on 1 vCPU (Intel Xeon).", "phonopy, phonon dispersion from given force constants (9 atoms): 1 s on 1 vCPU (Intel Xeon).", "Together these used 161 vCPU-hours."]}}